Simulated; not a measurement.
{"formula": "AgInGeS4", "space_group": "I-4", "property": "refractive index and optical absorption", "method": {"name": "r²SCAN+rVV10 by independent particles, moved to HSE06's gap, without excitons, local fields, phonons or spin–orbit coupling", "program": "dft", "known_error": "In our tests on 54 crystals with direct gaps over 1.2 eV, it missed the refractive index measured below the gap by 3% on average, while Abbe numbers were about a quarter too high, and absorption near the edge was often only half the measured."}, "notes": ["The onsets share the error of HSE06's gap. In our tests on 80 compounds of Cu or Ag, HSE06 missed the measured gap by 0.35 eV on average, and was usually too narrow.", "The remaining notes are on the crystal's structure and ground state.", "r²SCAN+rVV10 puts Cu's and Ag's filled d levels too high, so such a compound's gap is typically 0.6 to 1.1 eV too narrow, and can close."], "structure": {"cell": {"a": 5.84, "c": 9.918}, "sites": [["Ag", "2a", 0, 0, 0], ["In", "2b", 0, 0, 0.5], ["Ge", "2c", 0, 0.5, 0.25], ["S", "8g", 0.232, 0.2601, 0.3579]], "relaxed_in": "r²SCAN+rVV10", "starting_structure": "a calculated one from the Alexandria database"}, "values": {"refractive_index_at_long_wavelengths": 2.39, "electronic_permittivity": 5.72, "refractive_index_at_589_nm": 2.54, "refractive_index_at_589_nm_by_polarisation": {"across c": 2.56, "along c": 2.5}, "birefringence_at_long_wavelengths": 0.061, "birefringence_at_589_nm": 0.065, "abbe_number": 11, "onset_of_direct_absorption_at_1_per_μm_eV": 2.85, "onset_above_band_gap_eV": 0.09, "onset_of_direct_absorption_at_10_per_μm_eV": 3.55, "direct_absorption_at_589_nm_per_μm": 0, "efficiency_of_an_ideal_solar_cell_0.5_μm_thick_by_direct_absorption_percent": 6.1}, "ground_state": {"method": "r²SCAN+rVV10", "program": "dft", "energy_above_hull_meV_per_atom": 4, "magnetic_order": "none"}, "notes_on_the_results": {"notes": ["Every transition is moved up by 0.70 eV, which makes the least direct gap 2.82 eV, as in HSE06. The band gap in HSE06 is 2.76 eV, and without phonons nothing is absorbed between the two.", "The transition across r²SCAN+rVV10's least direct gap, at Γ, is allowed: its Kane energy 2|p|²/m is 4.77 eV, as a mean over polarisations (7.2 across c and 0.00 along c). That is summed over the 2 transitions within about 0.03 eV of the lowest. Another strong transition lies only 0.13 eV higher, and isn't counted.", "Some polarisation reaches 1 per μm at 2.84 eV, and at 2.96 eV all of them do, a spread of 0.13 eV. By axis, it is first reached at 2.84 eV across c and 2.96 eV along c.", "Up to 10 eV, the mean ε₂, smoothed, has peaks of 5.5 at 4.2 eV, 4.8 at 5.0 eV, 9.2 at 6.2 eV and 8.1 at 7.9 eV.", "Sunlight (AM1.5G) offers 3.4 mA/cm² above the band gap of 2.76 eV, of which a film 500 nm thick on a mirror, with no reflection at its front, absorbs 2.7 by direct transitions. With only the radiative loss of a perfect absorber with that gap, a film's efficiency would be 6.1%."]}, "run_times": {"this_property": ["HSE06 single point (7 atoms, 4×4×4 k-mesh): 12 s on 16 vCPUs (AMD EPYC).", "r²SCAN+rVV10 single point with independent-particle optics, 2 runs (7 atoms, 5×5×5 k-mesh): 23 s (1 k-point for the optics, 13 empty bands) and 90 s (32 empty bands) on 4 vCPUs (AMD EPYC).", "Together these used 11 vCPU-minutes."]}}